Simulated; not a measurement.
{"formula": "BaIn3Ga", "space_group": "Cmcm", "property": "electric field gradients and quadrupole couplings", "method": {"name": "r²SCAN", "program": "dft", "known_error": "In our tests on 74 crystals, 83 quadrupole couplings of various elements lay typically 10% from the measured ones, and within 25% four times in five, though small ones can be far off."}, "notes": ["The gradients are for atoms at rest. Vzz is the tensor's principal value of largest size. A coupling is the size of eQVzz/h, for the isotope's tabulated quadrupole moment Q (Stone, IAEA, INDC(NDS)-0833, 2021). A site's number counts its element's sites in the structure's order.", "Spin–orbit coupling is left out, which can move the gradients at and beside In. In our tests it moved some heavy elements' by next to nothing, and Bi's in Bi₂Se₃ by over half.", "At Ba, In1 and In2, a coarser mesh of k-points may change the gradient by up to a quarter, or by 0.04 × 10²¹ V/m² where it is small."], "structure": {"cell": {"a": 6.943, "b": 11.676, "c": 6.934}, "sites": [["Ba", "4c", 0, 0.2448, 0.25], ["In", "4c", 0, 0.8623, 0.25], ["In", "8e", 0.2629, 0, 0], ["Ga", "4c", 0, 0.6316, 0.25]], "relaxed_in": "r²SCAN", "starting_structure": "a guess, made by putting other elements into another crystal's structure, and relaxing or resizing it with learned potentials"}, "values": {"sites": {"Ba": {"Vzz_1e21_V_per_m2": 3.32, "asymmetry": 0.0, "isotope": "137Ba", "quadrupole_coupling_size_MHz": 19.0, "highest_NQR_line_MHz": 9.48}, "In1": {"Vzz_1e21_V_per_m2": -2.22, "asymmetry": 0.58, "isotope": "115In", "quadrupole_coupling_size_MHz": 41.4, "highest_NQR_line_MHz": 6.71}, "In2": {"Vzz_1e21_V_per_m2": -9.92, "asymmetry": 0.06, "isotope": "115In", "quadrupole_coupling_size_MHz": 185, "highest_NQR_line_MHz": 30.9}, "Ga": {"Vzz_1e21_V_per_m2": -1.57, "asymmetry": 0.57, "Vzz_axis": "along b (towards a neighbouring In)", "isotope": "69Ga", "quadrupole_coupling_size_MHz": 6.47, "highest_NQR_line_MHz": 3.41}}}, "ground_state": {"method": "r²SCAN", "program": "dft", "energy_above_hull_meV_per_atom": 6, "magnetic_order": "none"}, "notes_on_the_results": {"notes": ["By Löwdin's projections, Ga's p orbital along the axis of Vzz holds 0.76 electrons, and the two across it 0.74 each on average. These counts move charge from anions to cations, so they compare only between sites with like neighbours, and to about 0.03 electron. In our tests an imbalance of under 0.2 electron followed the gradient poorly."]}, "run_times": {"this_property": ["r²SCAN single point with electric field gradients, 2 runs (10 atoms): 13 s (672 k-points) and 26 s (1,440 k-points) on 16 vCPUs (AMD EPYC).", "r²SCAN single point (10 atoms, 300 k-points): 40 s on 4 vCPUs (AMD EPYC).", "Together these used 13 vCPU-minutes."]}}